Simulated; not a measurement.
{"formula": "HfFe4Au", "space_group": "F-43m", "property": "relaxed structure and formation energy", "method": {"name": "r²SCAN", "program": "our DFT code", "known_error": "On magnetic metals in our tests, it missed measured formation enthalpies by 0.08 eV per atom and volumes by 2% on average. Its competing phases and elements may have used any of our builds. Put on one zero, their energies agreed within 0.13 meV per atom in nine of ten, but about one magnetic run in fifty ended in another state."}, "notes": ["A learned potential took the relaxation's first steps, and DFT finished it. No distortion of lower symmetry was looked for, except any that an order of spins or orbitals brings, so the crystal may be unstable against one.", "The values with spin–orbit coupling rest on a further run, with no atom moved and the spins started along c. All the others leave it out. In our tests on six compounds, our DFT code and VASP differed by 0.01 eV per atom on average in the coupling's effect on the formation energy.", "The hull is built from a list of measured and predicted phases of these elements, in the same method. Most of those were relaxed by a learned potential and then loosely by DFT, which in a few left the potential's cell as it was.", "In our tests the cohesive energies of 22 transition metals missed by 0.4 eV per atom on average, and a compound carries its elements' errors in proportion.", "The states at the Fermi level are averaged over about 0.1 eV.", "The formation energy is relative to hcp Hf, ferromagnetic bcc Fe and fcc Au.", "Our list of phases has no other structure of this formula, so none was compared.", "r²SCAN puts the magnetic metals Cr, Fe and Co too low in energy beside many of their compounds, so one that has been made can seem unstable, most of all where that element is among its competing phases. In our tests, the formation energies of CoSb, Co₂P, Zr₂Co, HfCo₂, FeGe, FeSi and Cr₃Si lay about 0.1 to 0.2 eV per atom above measured ones, but those of Pt's alloys with Cr or Fe (CrPt₃, FePt, FePt₃ and Fe₃Pt) lay about as far below.", "r²SCAN can give a metal moments that are too large, or that the real one lacks, and can choose the wrong order."], "structure": {"cell": {"a": 6.943}, "sites": [["Hf", "4a", 0, 0, 0], ["Fe", "16e", 0.626, 0.626, 0.626], ["Au", "4c", 0.25, 0.25, 0.25]], "relaxed_in": "r²SCAN", "before_relaxation": {"source": "a calculated one from the Alexandria database", "space_group": "F-43m", "cell": {"a": 6.929}, "sites": [["Hf", "4a", 0, 0, 0], ["Fe", "16e", 0.6257, 0.6257, 0.6257], ["Au", "4c", 0.25, 0.25, 0.25]]}}, "values": {"formation_energy_eV_per_atom": -0.15, "energy_above_hull_meV_per_atom": 65, "cohesive_energy_eV_per_atom": 4.89, "band_gap_eV": 0.0, "states_at_fermi_level_per_eV_per_atom": 0.37, "unenhanced_sommerfeld_coefficient_mJ_per_K2_per_mol_of_atoms": 0.88, "density_g_per_cm3": 11.88, "volume_Å3_per_atom": 13.95, "magnetic_order": "ferrimagnetic", "kind_of_order_is_decided_in_this_method": true, "net_moment_μB_per_formula_unit": 9.18, "formation_energy_with_spin_orbit_eV_per_atom": -0.164, "band_gap_with_spin_orbit_eV": 0.0, "states_at_fermi_level_with_spin_orbit_per_eV_per_atom": 0.39, "dimensions_of_bonding": 3, "is_polar": false, "nearest_neighbours_Å": {"Fe–Fe": 2.44, "Fe–Au": 2.88, "Hf–Fe": 2.88}, "neighbours": {"Hf": "12 Fe at 2.88 Å and 4 Au at 3.01 Å", "Fe": "6 Fe (3 at 2.44 and 3 at 2.47 Å), 3 Hf at 2.88 Å and 3 Au at 2.88 Å [icosahedron]", "Au": "12 Fe at 2.88 Å and 4 Hf at 3.01 Å"}, "lowest_mixture_of_other_formulas": [{"formula": "HfFe5", "space_group": "F-43m", "share_of_atoms": 0.5, "formation_energy_eV_per_atom": -0.133, "structure_is_by_analogy": true}, {"formula": "HfAu2", "space_group": "I4/mmm", "share_of_atoms": 0.25, "formation_energy_eV_per_atom": -0.596, "structure_is_from": "the Materials Project"}, {"formula": "Fe", "share_of_atoms": 0.25}], "energy_above_that_mixture_meV_per_atom": 65}, "run_times": {"relaxation_and_ground_state": ["The learned potential PET-OMat, first guess at the structure, which DFT may not use (6 atoms): 12 s on 4 vCPUs (AMD EPYC).", "Our DFT code, r²SCAN single point, 2 runs (6 atoms, spin-polarised): 13 s (5×5×5 k-mesh) and 29 s (8×8×8 k-mesh, light settings) on 4 vCPUs (AMD EPYC).", "Our DFT code, r²SCAN relaxation (6 atoms, 8×8×8 k-mesh, spin-polarised, 5 steps): 22 s on 4 vCPUs (AMD EPYC).", "Our DFT code, r²SCAN relaxation, 2 runs (12 atoms, spin-polarised): 21 s (256 k-points, 5 steps) and 38 s (216 k-points, 7 steps) on 16 vCPUs (AMD EPYC).", "Our DFT code, r²SCAN single point, 8 runs: from 10 s (6 atoms, 8×8×8 k-mesh, light settings) to 49 s (12 atoms, 256 k-points, spin-polarised, light settings) on 4 vCPUs (AMD EPYC), summing to 4.4 min.", "Our DFT code, r²SCAN single point, 2 runs (12 atoms, spin-polarised): 15 s (256 k-points, light settings) and 17 s (500 k-points) on 16 vCPUs (AMD EPYC).", "Our DFT code, r²SCAN single point with band energies (6 atoms, 1,024 k-points, bands at 108 k-points, spin-polarised): 30 s on 4 vCPUs (AMD EPYC).", "Our DFT code, r²SCAN single point with density of states (6 atoms, 6×6×6 k-mesh, 12×12×12 k-mesh for the density of states, spin-polarised): 17 s on 4 vCPUs (AMD EPYC).", "Our DFT code, r²SCAN+SOC single point with density of states (6 atoms, 6×6×6 k-mesh, 12×12×12 k-mesh for the density of states): 21 s on 16 vCPUs (AMD EPYC).", "Together these used 56 vCPU-minutes."]}}